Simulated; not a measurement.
{"formula": "HgZn3O4", "space_group": "Pmn2_1", "property": "Seebeck coefficient against doping and temperature", "of": {"carriers": "holes"}, "method": {"name": "Boltzmann equation at a constant relaxation time, on HSE06's bands with spin–orbit coupling", "program": "The DFT code and BoltzTraP2 26.3.1", "known_error": "In our tests on five undoped semimetals at 300 K, it had the wrong sign in two, and missed the measured coefficients by 8 to 79 μV/K, while it gave another, Fe₂VAl, a false gap of about 1 eV. In later tests with the DFT code on ScAs and WSi₂, whose bands overlap by over 1 eV, it had the right signs, and missed their small coefficients by up to 7 μV/K. In our tests on 16 doped crystals with gaps under 1 eV in r²SCAN, it missed 66 measured coefficients by 20 μV/K in the median, and nine in ten by under 70. Our tests had bands that were fitted to HSE06's levels at fewer k-points."}, "notes": ["Each mass is that of one parabolic band with as many holes and the same conductivity or Seebeck coefficient.", "The values without an axis are for grains of all orientations side by side.", "While one sign of carrier conducts, the coefficient depends on how the relaxation time changes with energy, and not on its length. The second set of values has scattering in proportion to the density of states, which in doped crystals missed measurements by more, nearly always falling short, and sometimes had the wrong sign.", "Doping only moves the Fermi level in the static crystal's bands, which is crude at 10²¹ per cm³. Phonon drag and polarons are left out, and whether the crystal can be so doped or so heated isn't calculated.", "The remaining notes are on the crystal's structure and ground state.", "The ground state's two gaps alone don't show whether spin–orbit coupling has inverted the bands.", "The gap of an oxide of Zn, Cd, In or tetravalent Sn in r²SCAN is often half the real one."], "caution": "Some of these results are doubtful; see the notes after them.", "values": {"net_doping_per_cm3": [1e+18, 1e+19, 1e+20, 1e+21], "seebeck_coefficient_microvolt_per_K": {"300 K": [570, 374, 202, 88], "600 K": [708, 510, 318, 154], "900 K": [759, 576, 380, 197]}, "seebeck_coefficient_with_scattering_by_density_of_states_microvolt_per_K": {"300 K": [477, 282, 114, 43], "600 K": [607, 410, 222, 88], "900 K": [201, 478, 291, 126]}, "seebeck_coefficient_by_axis_microvolt_per_K": {"a": {"300 K": [537, 342, 171, 80], "600 K": [679, 482, 292, 142], "900 K": [741, 557, 362, 186]}, "b": {"300 K": [615, 418, 235, 87], "600 K": [725, 527, 332, 155], "900 K": [765, 582, 385, 196]}, "c": {"300 K": [612, 415, 233, 99], "600 K": [737, 539, 344, 169], "900 K": [776, 598, 401, 212]}}, "conductivity_over_relaxation_time_1e18_per_ohm_m_s": {"300 K": [0.018, 0.17, 1.6, 13], "600 K": [0.014, 0.14, 1.4, 13], "900 K": [0.013, 0.13, 1.3, 12]}, "conductivity_over_relaxation_time_by_axis_1e18_per_ohm_m_s": {"a": {"300 K": [0.03, 0.29, 2.4, 15], "600 K": [0.019, 0.19, 1.8, 14], "900 K": [0.015, 0.15, 1.5, 13]}, "b": {"300 K": [0.013, 0.13, 1.3, 14], "600 K": [0.013, 0.13, 1.3, 13], "900 K": [0.013, 0.13, 1.3, 12]}, "c": {"300 K": [0.0098, 0.098, 0.99, 11], "600 K": [0.011, 0.11, 1.1, 11], "900 K": [0.011, 0.11, 1.1, 11]}}, "undoped_seebeck_coefficient_microvolt_per_K": {"600 K": -831, "900 K": -557}, "undoped_seebeck_coefficient_with_scattering_by_density_of_states_microvolt_per_K": {"600 K": -1014, "900 K": -667}, "undoped_seebeck_coefficient_by_axis_microvolt_per_K": {"a": {"600 K": -771, "900 K": -534}, "b": {"600 K": -836, "900 K": -553}, "c": {"600 K": -891, "900 K": -585}}, "undoped_conductivity_over_relaxation_time_1e18_per_ohm_m_s": {"600 K": 4.2e-05, "900 K": 0.0041}, "undoped_conductivity_over_relaxation_time_by_axis_1e18_per_ohm_m_s": {"a": {"600 K": 4.4e-05, "900 K": 0.0043}, "b": {"600 K": 4e-05, "900 K": 0.004}, "c": {"600 K": 4.1e-05, "900 K": 0.0041}}, "undoped_carriers_of_each_sign_per_cm3": {"600 K": 290000000000000.0, "900 K": 3.1e+16}, "fermi_level_below_the_valence_band_top_eV": {"300 K": [-0.1, -0.04, 0.03, 0.15], "600 K": [-0.28, -0.16, -0.04, 0.12], "900 K": [-0.48, -0.31, -0.12, 0.08]}, "conductivity_mass_in_electron_masses": {"300 K": [1.6, 1.6, 1.8, 2.1], "600 K": [2.0, 2.0, 2.0, 2.2], "900 K": [2.2, 2.2, 2.2, 2.3]}, "seebeck_mass_in_electron_masses": {"300 K": [1.8, 1.8, 2.1, 3.1], "600 K": [2.6, 2.6, 2.7, 3.2], "900 K": [2.9, 2.9, 3.0, 3.1]}, "highest_power_factor_over_relaxation_time_1e10_W_per_m_K2_s": {"300 K": 10, "600 K": 31, "900 K": 47}, "doping_at_that_power_factor_per_cm3": {"300 K": 1e+21, "600 K": 1e+21, "900 K": 1e+21}, "seebeck_coefficient_at_that_power_factor_microvolt_per_K": {"300 K": 88, "600 K": 154, "900 K": 197}, "with_a_coefficient_of_at_least_100_microvolt_per_K": {"highest_power_factor_over_relaxation_time_1e10_W_per_m_K2_s": {"300 K": 9.9}, "doping_at_that_power_factor_per_cm3": {"300 K": 7e+20}, "seebeck_coefficient_at_that_power_factor_microvolt_per_K": {"300 K": 101}}, "gap_of_these_bands_eV": 1.22}, "structure": {"cell": {"a": 6.677, "b": 5.777, "c": 5.411}, "sites": [["Hg", "2a", 0, 0.1637, 0], ["Zn", "2a", 0, 0.8217, 0.4977], ["Zn", "4b", 0.2486, 0.336, 0.4956], ["O", "2a", 0, 0.157, 0.4234], ["O", "2a", 0, 0.7935, 0.861], ["O", "4b", 0.2266, 0.6501, 0.3578]], "relaxed_in": "r²SCAN", "starting_structure": "a calculated one from the Alexandria database"}, "ground_state": {"method": "r²SCAN", "program": "dft", "energy_above_hull_meV_per_atom": 54, "magnetic_order": "none"}, "notes_on_the_results": {"notes": ["HSE06's levels were calculated at every k-point. A rough fit to them, from r²SCAN's bands, served only to choose the first of those k-points.", "The bands have a gap of 1.22 eV, against a gap of 0.08 eV in r²SCAN with spin–orbit coupling.", "Within 0.3 eV of their top, the valence bands have maxima at Γ (one valley), at Γ (one valley, 0.07 eV lower) and at Γ (one valley, 0.17 eV lower).", "The sums count the calculated bands' states within 1.2 eV of the band edges, with BoltzTraP2's limit on the Fermi function's argument (fd._FD_XMAX) set to 60. For the second set, our script finds the mean squared velocity at each energy in bins of 0.005 meV, on up to eight randomly shifted k-meshes.", "BoltzTraP2 interpolated the bands from 103 k-points that symmetry leaves distinct, and misses further points near the edges by about 1 meV. As a check, the sums were repeated with those further points in the interpolation, with other random shifts. That changes the given tables of Seebeck coefficients and conductivities by 1% or less, with a coefficient's size taken as at least 86 μV/K and at most 500.", "The undoped crystal's own electrons and holes change the coefficient by 10 μV/K or more up to 10¹⁸ per cm³ at 900 K, and the second set's often at heavier doping and lower temperature too. Those values hang on the gap, and on giving electrons and holes the same relaxation time.", "The undoped values hang on the gap, and the coefficient above all on the assumption that electrons and holes have the same relaxation time. At 600 and 900 K they hold only for a perfect crystal, since a real one's defects can outnumber so few carriers. At 300 K so few carriers cross the gap that they aren't given.", "The highest power factor is sought among the dopings of 10¹⁷ to 10²¹ per cm³ that give the coefficient the carriers' own sign, and leave the Fermi level within 0.5 eV of the gap. At 300, 600 and 900 K it is still rising at one of those limits. At 300 K its coefficient is under 100 μV/K in size, so the carriers' own conduction of heat would leave a poor thermoelectric."]}, "run_times": {"this_property": ["r²SCAN+SOC single point with band energies, 7 runs (16 atoms, 96 k-points): from 16 s (bands at 4 k-points) to 34 s (bands at 45 k-points) on 16 vCPUs (AMD EPYC), summing to 2.8 min.", "Gaussian-process model of a hybrid's correction to the bands, 4 runs: 1 to 2 s each on 4 vCPUs (AMD EPYC), summing to 7 s.", "HSE06+SOC single point with band energies, 4 runs (16 atoms, 3×3×3 k-mesh, light settings): from 2.7 min (bands at 9 k-points) to 3.3 min (bands at 12 k-points) on 16 vCPUs (AMD EPYC), summing to 12 min.", "HSE06+SOC single point with band energies, 2 runs (16 atoms, 3×3×3 k-mesh, light settings): 20 min (bands at 62 k-points) and 22 min (bands at 61 k-points) on 16 vCPUs (Intel Xeon).", "BoltzTraP2, band interpolation and Boltzmann transport, 2 runs (16 atoms, 18 bands): 38 s (103 irreducible k-points) and 52 s (123 irreducible k-points) on 4 vCPUs (AMD EPYC).", "BoltzTraP2, band interpolation and search for valleys (16 atoms, 18 bands, 103 irreducible k-points): 16 s on 4 vCPUs (AMD EPYC).", "Together these used 15 vCPU-hours."]}}